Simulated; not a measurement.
{"formula": "MnPt15Cu4", "space_group": "P4/mmm", "property": "electric field gradients and quadrupole couplings", "method": {"name": "r²SCAN", "program": "dft", "known_error": "These runs use the DFT code's usual PAW data, as the ground state did."}, "notes": ["The gradients are for atoms at rest. Vzz is the tensor's principal value of largest size. A coupling is the size of eQVzz/h, for the isotope's tabulated quadrupole moment Q (Stone, IAEA, INDC(NDS)-0833, 2021). A site's number counts its element's sites in the structure's order.", "Spin–orbit coupling is left out, which can move the gradients at and beside Pt. In our tests it moved some heavy elements' by next to nothing, and Bi's in Bi₂Se₃ by over half.", "The gradients are those of the magnetic state, whose order, uneven filling of the orbitals or slight distortion can give a site a gradient or an asymmetry that the structure's symmetry forbids. Where it makes a site's atoms differ, the largest is given. An NQR line leaves out the hyperfine field of that order, which would split it.", "The remaining notes are on the crystal's structure and ground state.", "A non-collinear magnetic order, of which none was calculated, may be lower.", "r²SCAN can give a metal moments that are too large, or that the real one lacks, and can choose the wrong order."], "caution": "Some of these results are doubtful; see the notes after them.", "values": {"sites": {"Mn": {"Vzz_1e21_V_per_m2": -0.34, "asymmetry": 0.0, "isotope": "55Mn", "quadrupole_coupling_size_MHz": 2.69, "highest_NQR_line_MHz": 0.808}, "Pt1": {"Vzz_1e21_V_per_m2": -6.22, "asymmetry": 0.0, "Vzz_axis": "along c"}, "Pt2": {"Vzz_1e21_V_per_m2": -3.8, "asymmetry": 0.0, "Vzz_axis": "at right angles to c"}, "Pt3": {"Vzz_1e21_V_per_m2": -3.69, "asymmetry": 0.0, "Vzz_axis": "along c"}, "Pt4": {"Vzz_1e21_V_per_m2": -3.67, "asymmetry": 0.0, "Vzz_axis": "along c"}, "Pt5": {"Vzz_1e21_V_per_m2": -4.14, "asymmetry": 0.02, "Vzz_axis": "at right angles to c"}, "Pt6": {"Vzz_1e21_V_per_m2": -3.76, "asymmetry": 0.08, "Vzz_axis": "at right angles to c"}, "Cu1": {"Vzz_1e21_V_per_m2": null}, "Cu2": {"Vzz_1e21_V_per_m2": null}}}, "structure": {"cell": {"a": 3.872, "c": 19.376}, "sites": [["Mn", "1a", 0, 0, 0], ["Pt", "1c", 0.5, 0.5, 0], ["Pt", "2e", 0, 0.5, 0.5], ["Pt", "2h", 0.5, 0.5, 0.2014], ["Pt", "2h", 0.5, 0.5, 0.4006], ["Pt", "4i", 0, 0.5, 0.1018], ["Pt", "4i", 0, 0.5, 0.3011], ["Cu", "2g", 0, 0, 0.2022], ["Cu", "2g", 0, 0, 0.4005]], "relaxed_in": "r²SCAN", "starting_structure": "a calculated one from the Alexandria database"}, "ground_state": {"method": "r²SCAN", "program": "dft", "energy_above_hull_meV_per_atom": 3, "magnetic_order": "antiferromagnetic"}, "notes_on_the_results": {"notes": ["In 10²¹ V/m², Vzz comes out as +0.09 (asymmetry 0.00) at Cu1 and −0.01 (asymmetry 0.00) at Cu2. That isn't given as a value, since it changes much with the k-points.", "At Pt2, a coarser mesh of k-points changes the gradient by 12%.", "At Pt4, a coarser mesh of k-points changes the gradient by 5%.", "By Löwdin's projections in the DFT code, Pt1's d orbitals hold 9.02 electrons, and dxy + dx²−y² − (dxz + dyz)/2 − dz² is +0.09, with z along the axis of Vzz; Pt2's d orbitals hold 9.00 electrons, and dxy + dx²−y² − (dxz + dyz)/2 − dz² is +0.10, with z along the axis of Vzz; Pt5's d orbitals hold 9.00 electrons, and dxy + dx²−y² − (dxz + dyz)/2 − dz² is +0.10, with z along the axis of Vzz. These counts move charge from anions to cations, so they compare only between sites with like neighbours, and to about 0.03 electron. A positive imbalance makes Vzz more positive, but uneven p orbitals, which aren't counted, often outweigh it.", "The gradient at Pt1, Pt2, Pt3, Pt4, Pt5 and Pt6 is what is left of large parts that cancel.", "At Mn, a coarser mesh of k-points may change the gradient by up to a quarter, or by 0.04 × 10²¹ V/m² where it is small.", "We haven't compared a gradient at Pt1, Pt2, Pt3, Pt4, Pt5 and Pt6 with measurement, so the known error doesn't cover it."]}, "run_times": {"this_property": ["r²SCAN single point with electric field gradients, 3 runs (40 atoms, 196 k-points, spin-polarised): 5.3 to 6.5 min each on 16 vCPUs (Intel Xeon), summing to 18 min.", "r²SCAN search for the lowest filling of the orbitals with electric field gradients (40 atoms, 196 k-points, spin-polarised): 19 min on 16 vCPUs (Intel Xeon).", "r²SCAN single point with electric field gradients on a coarser k-mesh as a check (40 atoms, 128 k-points, spin-polarised): 2.7 min on 16 vCPUs (Intel Xeon).", "r²SCAN single point (40 atoms, 392 k-points, spin-polarised): 4.2 min on 16 vCPUs (AMD EPYC).", "Together these used 12 vCPU-hours."]}}